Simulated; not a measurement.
{"formula": "TiPdAg", "space_group": "P4/nmm", "property": "plasma frequency and Fermi velocity", "method": {"name": "r²SCAN", "program": "The DFT code and BoltzTraP2 26.3.1", "known_error": "In our tests on 28 metals, its plasma frequencies missed the measured ones by 13% in the median and were mostly too high, most of all in the magnets Fe and FeSn, at 1.7 and 2.6 times the measured."}, "notes": ["BoltzTraP2 interpolated the bands from 507 irreducible k-points. The sums over the Fermi surface are at 300 K, without spin–orbit coupling. The plasma frequency is Drude's, unscreened. All electrons are taken to have one mean free path λ, which isn't calculated. Correlations that make electrons heavier are left out."], "structure": {"origin_choice": 2, "cell": {"a": 3.152, "c": 9.814}, "sites": [["Ti", "2c", 0.25, 0.25, 0.0894], ["Pd", "2c", 0.25, 0.25, 0.7695], ["Ag", "2c", 0.25, 0.25, 0.4124]], "relaxed_in": "r²SCAN", "starting_structure": "a calculated one from the Alexandria database"}, "values": {"plasma_frequency_eV": 3.69, "rms_fermi_velocity_1e5_m_per_s": 4.17, "resistivity_times_mean_free_path_1e-16_ohm_m2": 18.2, "lowest_plasma_frequency_eV": 2.93, "highest_plasma_frequency_eV": 4.01, "resistivity_times_mean_free_path_along_best_axis_1e-16_ohm_m2": 16.2, "resistivity_times_mean_free_path_along_worst_axis_1e-16_ohm_m2": 24.1}, "ground_state": {"method": "r²SCAN", "program": "dft", "energy_above_hull_meV_per_atom": 24, "magnetic_order": "none"}, "notes_on_the_results": {"notes": ["The plasma frequency is 4.01 eV in the ab plane and 2.93 along c, with a root mean square of 3.69. On their own k-mesh, these sums have 0.49 states per eV and atom at the Fermi level.", "The resistivity times λ is 16.2 × 10⁻¹⁶ Ω m² in the ab plane and 24.1 along c, with a harmonic mean of 18.2."]}, "run_times": {"this_property": ["r²SCAN single point with band energies, 4 runs (6 atoms, 486 k-points): from 16 s (bands at 84 k-points) to 37 s (bands at 320 k-points) on 4 vCPUs (AMD EPYC), summing to 1.8 min.", "r²SCAN single point with band energies (6 atoms, 486 k-points, bands at 507 k-points): 10 s on 16 vCPUs (Intel Xeon).", "BoltzTraP2, band interpolation and Boltzmann transport, 3 runs (6 atoms): from 6 s (5 bands, 84 irreducible k-points) to 8 s (6 bands, 507 irreducible k-points) on 4 vCPUs (AMD EPYC), summing to 21 s.", "Together these used 11 vCPU-minutes."]}}